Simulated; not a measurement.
{"formula": "Cs2TiF5", "space_group": "Pmmm", "property": "magnetic ordering temperature, exchange couplings and magnons", "method": {"name": "r²SCAN+U (U = 1.4 eV on Ti) fit to collinear orders' energies, with a classical Monte Carlo", "program": "The DFT code and UppASD 6.0.2", "known_error": "On oxides and fluorides with a U it was mostly too low, and came within a quarter of the measured ordering temperature for 7 of 9 in our first test but only 1 of 11 in a second, where it gave 0.1 to 2 times the measured one, and it was far too high for a ferromagnetic iodide."}, "notes": ["The couplings are from the energies of collinear orders, with the relaxed crystal held. 15 runs were made, in cells of up to 32 atoms. The k-meshes have 18 to 36 points.", "The Curie–Weiss temperature is much rougher than an ordering temperature, and can have the wrong sign where couplings compete.", "A coupling's neighbours are the number of such pairs that an atom of its first site has, on average.", "With the same couplings, quantum spins S would have mean-field and Curie–Weiss temperatures (S + 1)/S times as large as these classical ones.", "With a U the couplings and magnons may still be too strong. Classical spins order too low, which can hide that in the temperature.", "The remaining notes are on the crystal's structure and ground state.", "In our tests on five chlorides and bromides, the gap in r²SCAN with a U was up to 1.5 eV too narrow. We have tested no fluoride, whose gap may be several eV too narrow.", "r²SCAN+U can choose the wrong magnetic order, or give one to a crystal that really has none.", "A U can give moments to a compound with one d electron that really has none, as it does the metal SrVO₃, and VO₂, whose ions really pair.", "With a U, an order of the d orbitals can distort a crystal far more than it really does."], "caution": "Some of these results are doubtful; see the notes after them.", "values": {"neel_temperature_K": null, "mean_field_temperature_K": 30, "curie_weiss_temperature_K": -30, "model_keeps_the_order": true, "magnon_bandwidth_meV": 16, "fastest_magnon_speed_km_per_s": 9.7, "mean_spins_with_what_they_induce_μB": {"Ti": 1.0}, "chief_couplings": [{"pair": "Ti–Ti", "distance_Å": 4.1, "neighbours": 2, "spins": "opposed", "J_meV": -3.92}, {"pair": "Ti–Ti", "distance_Å": 6.53, "neighbours": 2, "spins": "parallel", "J_meV": 0.0}, {"pair": "Ti–Ti", "distance_Å": 6.69, "neighbours": 2, "spins": "opposed", "J_meV": 0.0}, {"pair": "Ti–Ti", "distance_Å": 7.71, "neighbours": 4, "spins": "opposed", "J_meV": 0.0}, {"pair": "Ti–Ti", "distance_Å": 7.85, "neighbours": 4, "spins": "parallel", "J_meV": 0.0}, {"pair": "Ti–Ti", "distance_Å": 8.2, "neighbours": 2, "spins": "parallel", "J_meV": -0.01}]}, "structure": {"cell": {"a": 4.1, "b": 6.528, "c": 6.689}, "sites": [["Cs", "1a", 0, 0, 0], ["Cs", "1g", 0, 0.5, 0.5], ["Ti", "1d", 0.5, 0, 0.5], ["F", "1c", 0, 0, 0.5], ["F", "4v", 0.5, 0.2069, 0.289]], "relaxed_in": "r²SCAN+U (U = 1.4 eV on Ti)", "starting_structure": "a calculated one, made by putting other elements into a structure from the Materials Project or the Crystallography Open Database and relaxing it with the learned potential PET-OMat"}, "ground_state": {"method": "r²SCAN+U", "program": "dft", "energy_above_hull_meV_per_atom": 0, "magnetic_order": "antiferromagnetic"}, "notes_on_the_results": {"notes": ["They are fitted to E = −Σ J e·e over pairs of unit vectors, so a positive J favours parallel spins. There are 6 couplings, out to 8.2 Å, which take in those of longer bonds. The fit misses the energies by 0.00 meV per spin, where those energies span 7.8 meV per spin.", "All of one atom's couplings add up to: Ti +7.82 meV. In such a sum each counts as positive where it favours this order. In the model, parallel spins lie 7.8 meV per spin above this order, with the structure held.", "This order isn't quite stable in the model, but cooling it in UppASD finds nothing that is lower by a thousandth of its energy.", "In a classical Monte Carlo (UppASD) it orders at 1.1 K, against 30 K in mean field. Its couplings of over a twentieth of the strongest join the spins only into chains. The Monte Carlo's figure then rests on what little holds the order together, and on the shape of the sample that was simulated, so it isn't given as a value. Whether and where the real crystal orders would also depend on quantum fluctuations and on the anisotropy, which is left out.", "The magnons are from linear spin-wave theory without anisotropy. The long waves' speed in the slowest direction couldn't be settled.", "The remaining notes are on the crystal's structure and ground state.", "The crystal's relaxation began in space group P4/mmm with 8 atoms in the primitive cell, and didn't keep that symmetry."]}, "run_times": {"this_property": ["r²SCAN+U single point, 2 runs (16 atoms, 36 k-points, spin-polarised): 12 to 14 s each on 4 vCPUs (AMD EPYC).", "r²SCAN+U single point, 13 runs (32 atoms, spin-polarised): from 9 s to 23 s (both of those: 18 k-points) on 16 vCPUs, summing to 3.2 min.", "UppASD, classical Heisenberg Monte Carlo temperature scan with the model's ground state and spin waves (2 spins and 16 couplings per cell, supercells of some thousands of spins): 27 s on 16 vCPUs (AMD EPYC).", "Together these used 60 vCPU-minutes."]}}